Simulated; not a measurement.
{"formula": "Sr7Ru6O21", "space_group": "R3", "property": "surface energy and work function", "of": {"face": "(1 0 -1 1)", "terminations": ["O, with O (out of SrO2) at 0.30 Å, RuO at 1.04 Å, SrO (out of SrO2) at 1.39 Å and RuO at 1.75 Å beneath it as cut", "O, with O (out of SrO2) at 0.30 Å, RuO at 1.03 Å, SrO (out of SrO2) at 1.39 Å and RuO at 1.76 Å beneath it as cut"]}, "method": {"name": "r²SCAN on a slab", "program": "dft", "known_error": "In our r²SCAN tests on four faces of Fe and Ni, work functions were 0.25 to 1.0 eV too low, and Fe's mean surface energy matched measurement; other magnets' are untested."}, "notes": ["The slab was started in the crystal's magnetic order, and no other was tried at the face.", "The surface stress is rough: in our test on one face of a metal, it went from 0.8 to 1.9 N/m with the mesh and the thickness.", "The moments are sizes, for each element's outermost atoms, however deep those lie. Each is within a sphere whose radius is about 0.4 of its atom's shortest bond, so a change in that bond at the face changes the value by that alone.", "The cut isn't flat, but goes round some atoms.", "The cut breaks 31.7 Sr–O (2.53 to 3.04 Å) and 6.8 Ru–O (1.95 to 2.11 Å) bonds per nm², for the two new faces together.", "The slab's two sides differ, so its energy and stress are their means, and any pair of numbers is in the order of the terminations.", "The slab is bare and stoichiometric. A learned potential (PET-OMat) chose its cut and starting positions, from which r²SCAN relaxed it, with its middle held. A reconstruction may have been missed, and no other thickness was tried.", "The remaining notes are on the crystal's structure and ground state.", "Without a U, r²SCAN can turn an insulating oxide or halide with moments into a metal.", "r²SCAN can give a metal moments that are too large, or that the real one lacks, and can choose the wrong order."], "caution": "Some of these results are doubtful; see the notes after them.", "values": {"mean_surface_energy_J_per_m2": 1.28, "work_function_eV": [4.52, 4.62], "mean_tensile_surface_stress_averaged_over_directions_N_per_m": 0.9, "outer_atoms_move_out_from_slab_middle_A": [{"O": 0.28}, {"O": 0.28}], "moment_within_spheres_of_topmost_atoms_μB": [{"Ru": 0.54}, {"Ru": 0.51}], "their_moment_within_spheres_in_the_crystal_μB": [{"Ru": 1.27}, {"Ru": 1.25}]}, "structure": {"cell": {"a": 5.566, "c": 47.293}, "sites": [["Sr", "3a", 0, 0, 0], ["Sr", "3a", 0, 0, 0.0852], ["Sr", "3a", 0, 0, 0.2323], ["Sr", "3a", 0, 0, 0.468], ["Sr", "3a", 0, 0, 0.6156], ["Sr", "3a", 0, 0, 0.7021], ["Sr", "3a", 0, 0, 0.8503], ["Ru", "3a", 0, 0, 0.1601], ["Ru", "3a", 0, 0, 0.3055], ["Ru", "3a", 0, 0, 0.3956], ["Ru", "3a", 0, 0, 0.5405], ["Ru", "3a", 0, 0, 0.7788], ["Ru", "3a", 0, 0, 0.9222], ["O", "9b", 0.0034, 0.5333, 0.991], ["O", "9b", 0.004, 0.4616, 0.6107], ["O", "9b", 0.0035, 0.5483, 0.4705], ["O", "9b", 0.1215, 0.3348, 0.1841], ["O", "9b", 0.1241, 0.7883, 0.5641], ["O", "9b", 0.128, 0.3361, 0.4234], ["O", "9b", 0.1371, 0.8003, 0.0431]], "relaxed_in": "r²SCAN", "starting_structure": "a guess, made by putting other elements into another crystal's structure, and relaxing or resizing it with learned potentials", "slab": {"atoms": 102, "thickness_A": 14.4, "surface_cell": {"a": 5.57, "b": 16.09, "gamma": 100.0}}}, "ground_state": {"method": "r²SCAN", "program": "dft", "energy_above_hull_meV_per_atom": 4, "magnetic_order": "ferrimagnetic"}, "notes_on_the_results": {"notes": ["Relaxing moves O atoms by up to 2.2 Å, so the values are of a face that has rearranged, and may no longer end as it was cut.", "The remaining notes are on the crystal's structure and ground state.", "The crystal's structure is within 0.1 Å of space group R32.", "The crystal's relaxation began in space group R-3 with 34 atoms in the primitive cell, and didn't keep that symmetry.", "The ground state leaves out spin–orbit coupling, which is strong on Ru, and can change or remove the moments, and with them the order and any gap."]}, "run_times": {"this_property": ["The learned potential PET-OMat, first guess at the structure, which DFT may not use (34 atoms): 10 s on 4 vCPUs (AMD EPYC).", "The learned potential PET-OMat, screening and relaxations of candidate slabs, 6 runs: from 8 s (at most 96 atoms) to 9.6 min (at most 163 atoms, 12 faces) on 16 vCPUs, summing to 18 min.", "r²SCAN relaxation in a fixed cell, 4 runs (spin-polarised, cell with vacuum): from 50 s (34 atoms, 49 k-points, 6 steps) to 29 min (102 atoms, 21 k-points, 15 steps) on 16 vCPUs (AMD EPYC), summing to 65 min.", "r²SCAN single point, 7 runs (spin-polarised): from 62 s (34 atoms, 100 k-points, cell with vacuum) to 19 min (102 atoms, 40 k-points, cell with vacuum) on 16 vCPUs (AMD EPYC), summing to 73 min.", "Together these used 42 vCPU-hours.", "These runs were for 4 cuts of its faces together."]}}